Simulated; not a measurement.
{"material": "AlN with Ga on 4.17% of the cation sites and Lu on 4.17% of the cation sites, stress-free", "wanted": "its permittivity, stiffness and piezoelectric constants", "series": ["AlN with 2 X on cation sites and 2 Lu on cation sites, in a cell of 48 formula units, stress-free: the element X changes", "AlN with 2 Ga on cation sites and 2 X on cation sites, in a cell of 48 formula units, stress-free: the element X changes", "AlN with n Ga on cation sites and n Lu on cation sites, in a cell of 48 formula units, stress-free: the number n changes"], "method": "Plane-wave PAW DFT in our DFT code, at 0 K, in a neutral periodic cell of 48 formula units, Al44Ga2Lu2N48, with a smooth cutoff centred at 570 eV (510 in HSE06). Structures were searched with the learned potential PET-MAD, and relaxed on the forces of r²SCAN+rVV10. The cations are in one fixed quasi-random arrangement. The cell's a and c are relaxed, and it keeps its hexagonal shape. Values in r²SCAN, PBEsol, LDA and HSE06 are each relaxed again in that functional, on its own lattice. Gaps are between the last filled and the first empty level on four k-points that include Γ, after a search for lower electronic states. Optical permittivities and Born charges are by perturbation theory, on k-points that our DFT code refines. The ions' harmonic response, the stiffness and the Berry phases are by finite differences on the k-point (¼, ¼, ¼), and in HSE06 on those four points.", "definitions": "Permittivities are relative and at fixed strain, stiffnesses are at fixed field, and piezoelectric constants are the proper ones. All are those of one domain, with no part from moving walls, hopping defects or a change of phase. Axis 3 is c, from a cation to the anion that it bonds along c, and the tensors are averaged about it. d33f = e33/C33 and e31f = e31 − e33·C13/C33 are a clamped film's, kt² = e33²/(e33² + ε₀·ε33·C33), and the sound speed is the longitudinal one at open circuit. The effective polar frequency is that at which one vibration with all the Born charges' strength would give the ions' part of the permittivity. The shifts are means along axis 3, for a field or a strain along it, and linearity is tested only there. Coordinations are Hoppe's effective ones.", "known_errors": ["Mean errors of r²SCAN+rVV10 against measurements at room temperature, with marks that were set beforehand: undoped wurtzites' stiffness, 5% on 15 values (mark 10%); undoped wurtzites' piezoelectric constants, 17% on 6 values (mark 20%); undoped wurtzites' static permittivity, 8% on 5 values (mark 15%); AlScN's stiffness, 5% on 14 values (mark 10%) and 8% on 6 changes with doping (mark 50%); AlScN's piezoelectric constants e, 10% on 11 values (mark 20%) and 22% on 2 changes with doping (mark 50%); AlScN's piezoelectric constants d, 13% on 7 values (mark 30%); d33 in wurtzite alloys other than AlScN, 57% on 4 values (mark 30%), which misses; their gain in d33, 37% on 6 changes with doping (mark 50%); AlN alloys' coupling, 36% on 7 values (mark 30%) and 65% on 2 changes with doping (mark 50%), which misses; AlN alloys' sound speed, 6% on 5 values (mark 7%) and 20% on 3 changes with doping (mark 50%); AlN alloys' static permittivity, 19% on 8 values (mark 20%); wurtzites' optical permittivity, 12% on 11 values (mark 10%) and 37% on 5 changes with doping (mark 50%), which misses.", "For AlN and its alloys alone, the sizes were off by these amounts: static permittivity −35 to +15% (9 values); constants e −13 to +24% (14 values); constants d −22 to +28% (9 values); coupling −4 to +94% (7 values); stiffness −16 to +14% (19 values); optical permittivity −6 to −3% (3 values).", "Most alloys' measured values are films' or resonators', and laboratories differ by up to about half, so that error may not all be the method's. Strained films, GaN's piezoelectric constants and hosts other than AlN, GaN and ZnO weren't checked against measurements.", "Against denser k-meshes, in three alloys, the semilocal permittivities, stiffnesses and e33 moved by 0.2% at most, and the shears' e by under 2%.", "In 8 polar cells VASP, along our DFT code's patterns of shifts, differed on average by 12.6% in the ions' part of ε33, 1.2% in e33 and 0.3% in C33.", "In 12 nitride alloys, the standard deviation between two or three quasi-random arrangements was 0 to 8% in e33, 1 to 12% in d33f and 0 to 5% in ε33."], "phases": {"wurtzite": {"static_permittivity_33": {"r²SCAN+rVV10": 9.51, "r²SCAN": 9.54, "PBEsol": 10.17, "LDA": 9.9, "HSE06": 9.51}, "static_permittivity_11": {"r²SCAN+rVV10": 8.05, "r²SCAN": 8.07, "PBEsol": 8.56, "LDA": 8.36, "HSE06": 8.0}, "optical_permittivity_33": {"r²SCAN+rVV10": 4.53, "r²SCAN": 4.51, "PBEsol": 4.94, "LDA": 4.84, "HSE06": 4.43}, "optical_permittivity_11": {"r²SCAN+rVV10": 4.35, "r²SCAN": 4.34, "PBEsol": 4.72, "LDA": 4.63, "HSE06": 4.26}, "e33_C_per_m2": {"r²SCAN+rVV10": 1.54, "r²SCAN": 1.49, "PBEsol": 1.6, "LDA": 1.66, "HSE06": 1.56}, "e31_C_per_m2": {"r²SCAN+rVV10": -0.61, "r²SCAN": -0.58, "PBEsol": -0.64, "LDA": -0.66, "HSE06": -0.61}, "e15_C_per_m2": {"r²SCAN+rVV10": -0.32, "r²SCAN": -0.31, "PBEsol": -0.34, "LDA": -0.36, "HSE06": -0.33}, "d33_pm_per_V": {"r²SCAN+rVV10": 5.8, "r²SCAN": 5.5, "PBEsol": 6.7, "LDA": 6.7, "HSE06": 6.0}, "d31_pm_per_V": {"r²SCAN+rVV10": -2.4, "r²SCAN": -2.3, "PBEsol": -2.8, "LDA": -2.8, "HSE06": -2.5}, "d15_pm_per_V": {"r²SCAN+rVV10": -2.8, "r²SCAN": -2.7, "PBEsol": -3.3, "LDA": -3.3, "HSE06": -2.8}, "d33f_pm_per_V": {"r²SCAN+rVV10": 4.26, "r²SCAN": 4.14, "PBEsol": 4.83, "LDA": 4.78, "HSE06": 4.39}, "e31f_C_per_m2": {"r²SCAN+rVV10": -1.08, "r²SCAN": -1.04, "PBEsol": -1.17, "LDA": -1.22, "HSE06": -1.11}, "thickness_coupling_kt2_percent": {"r²SCAN+rVV10": 7.2, "r²SCAN": 6.8, "PBEsol": 7.9, "LDA": 8.3, "HSE06": 7.5}, "C33_GPa": {"r²SCAN+rVV10": 360, "r²SCAN": 360, "PBEsol": 332, "LDA": 348, "HSE06": 356}, "C11_GPa": {"r²SCAN+rVV10": 384, "r²SCAN": 383, "PBEsol": 357, "LDA": 374, "HSE06": 382}, "C12_GPa": {"r²SCAN+rVV10": 141, "r²SCAN": 138, "PBEsol": 136, "LDA": 144, "HSE06": 141}, "C13_GPa": {"r²SCAN+rVV10": 112, "r²SCAN": 110, "PBEsol": 111, "LDA": 117, "HSE06": 114}, "C44_GPa": {"r²SCAN+rVV10": 115, "r²SCAN": 115, "PBEsol": 105, "LDA": 109, "HSE06": 115}, "sound_speed_along_c_km_per_s": {"r²SCAN+rVV10": 10.08, "r²SCAN": 10.07, "PBEsol": 9.74, "LDA": 9.88, "HSE06": 10.04}, "gap_eV": {"r²SCAN+rVV10": 4.57, "r²SCAN": 4.57, "PBEsol": 3.84, "LDA": 4.13, "HSE06": 5.3}, "lattice_constants_A": {"r²SCAN+rVV10": [3.132, 5.005], "r²SCAN": [3.136, 5.012], "PBEsol": [3.141, 5.014], "LDA": [3.116, 4.975], "HSE06": [3.135, 5.001]}, "what_explains_them_in_r²SCAN+rVV10": {"c_over_a": 1.598, "mean_u": 0.3823, "least_and_most_buckling_of_a_column_A": [0.45, 0.62], "volume_per_cation_site_A3": 21.26, "density_g_per_cm3": 3.822, "by_element": {"Al": {"coordination": 4.0, "bond_A": 1.893, "bader_charge_e": 2.5, "born_charge_11_33_e": [2.55, 2.7], "shift_against_N_pm_per_MV_per_cm": 0.21, "shift_against_N_pm_per_percent_of_strain": 0.9}, "Ga": {"coordination": 4.0, "bond_A": 1.949, "bader_charge_e": 1.65, "born_charge_11_33_e": [2.56, 2.64], "shift_against_N_pm_per_MV_per_cm": 0.23, "shift_against_N_pm_per_percent_of_strain": 1.18}, "Lu": {"coordination": 4.0, "bond_A": 2.126, "bader_charge_e": 1.93, "born_charge_11_33_e": [2.78, 3.06], "shift_against_N_pm_per_MV_per_cm": 0.29, "shift_against_N_pm_per_percent_of_strain": 2.48}, "N": {"coordination": 3.9, "bond_A": 1.899, "bader_charge_e": -2.44, "born_charge_11_33_e": [-2.56, -2.71]}}, "effective_polar_frequency_11_33_per_cm": [660, 601], "ions'_part_of_the_permittivity_33": {"linear": 4.98, "between fields of ±1 MV/cm": 4.98}, "with_the_ions_clamped": {"e33_C_per_m2": -0.47, "C33_GPa": 458}, "ions'_part_of_e33_C_per_m2": {"linear": 2.0, "between strains of ±0.5%": 2.0}}}}, "changes": {"from": "AlN, stress-free", "the wurtzite phase's static permittivity along c": {"r²SCAN+rVV10": 0.36, "r²SCAN": 0.37, "PBEsol": 0.38, "LDA": 0.37, "HSE06": 0.36, "methods_agree_on_the_sign": "yes"}, "the wurtzite phase's e33, in C/m²": {"r²SCAN+rVV10": 0.03, "r²SCAN": 0.03, "PBEsol": 0.01, "LDA": 0.02, "HSE06": 0.03, "methods_agree_on_the_sign": "too close to tell"}, "the wurtzite phase's d33 with its plane clamped, in pm/V": {"r²SCAN+rVV10": 0.34, "r²SCAN": 0.33, "PBEsol": 0.35, "LDA": 0.35, "HSE06": 0.37, "methods_agree_on_the_sign": "yes"}, "the wurtzite phase's thickness coupling kt², in %": {"r²SCAN+rVV10": 0.4, "r²SCAN": 0.4, "PBEsol": 0.3, "LDA": 0.4, "HSE06": 0.4, "methods_agree_on_the_sign": "yes"}, "the wurtzite phase's C33, in GPa": {"r²SCAN+rVV10": -24, "r²SCAN": -24, "PBEsol": -22, "LDA": -23, "HSE06": -25, "methods_agree_on_the_sign": "yes"}}, "r²SCAN+rVV10_structure_of_the_wurtzite_phase": {"cell_A": [[9.396, 0.0, 0.0], [0.0, 10.85, 0.0], [0.0, 0.0, 10.01]], "fractional_positions": {"Al": "0.0000 0.0010 0.9999; 0.1661 0.2491 0.9998; 0.0016 0.1662 0.2505; 0.1614 0.4148 0.2462; 0.9976 0.0000 0.5006; 0.1618 0.2473 0.5001; 0.9998 0.1664 0.7498; 0.1642 0.4161 0.7554; 0.9986 0.5005 0.0000; 0.1650 0.7509 0.0005; 0.0034 0.6680 0.2499; 0.1653 0.9179 0.2485; 0.9960 0.4987 0.4998; 0.1645 0.7555 0.4999; 0.0013 0.6661 0.7498; 0.1655 0.9171 0.7513; 0.3324 0.0009 0.0001; 0.4997 0.2469 0.0010; 0.3310 0.1671 0.2495; 0.5044 0.4077 0.2460; 0.5052 0.2451 0.4984; 0.3323 0.1667 0.7504; 0.3325 0.5006 0.0032; 0.4964 0.7539 0.9960; 0.3294 0.6745 0.2467; 0.4969 0.9218 0.2487; 0.5004 0.7563 0.5060; 0.3311 0.6690 0.7553; 0.5003 0.9190 0.7514; 0.6674 0.0004 0.9998; 0.8343 0.2490 0.0001; 0.6682 0.1645 0.2496; 0.8355 0.4110 0.2501; 0.6699 0.9994 0.5000; 0.8336 0.2490 0.4993; 0.6679 0.1656 0.7501; 0.8355 0.4149 0.7504; 0.6685 0.4951 0.9967; 0.8380 0.7526 0.9961; 0.8377 0.9201 0.2492; 0.6716 0.4967 0.5050; 0.8348 0.7501 0.5058; 0.6669 0.6673 0.7513; 0.8339 0.9178 0.7505", "Ga": "0.3324 0.0010 0.5000; 0.4995 0.4142 0.7550", "Lu": "0.3342 0.5004 0.4915; 0.6661 0.6662 0.2451", "N": "0.0017 0.0030 0.1895; 0.1661 0.2496 0.1889; 0.9979 0.1639 0.4410; 0.1468 0.4068 0.4329; 0.0000 0.0003 0.6909; 0.1662 0.2506 0.6914; 0.0002 0.1666 0.9396; 0.1655 0.4163 0.9457; 0.9973 0.5015 0.1896; 0.1643 0.7519 0.1892; 0.0001 0.6662 0.4420; 0.1603 0.9187 0.4385; 0.0003 0.4996 0.6908; 0.1663 0.7513 0.6907; 0.0014 0.6658 0.9387; 0.1660 0.9170 0.9413; 0.3302 0.0028 0.1909; 0.4991 0.2430 0.1898; 0.3325 0.1720 0.4396; 0.5215 0.4054 0.4339; 0.3322 0.0000 0.6955; 0.5003 0.2447 0.6889; 0.3325 0.1669 0.9402; 0.4983 0.4144 0.9490; 0.3344 0.5008 0.1995; 0.4828 0.7625 0.1814; 0.3339 0.6891 0.4345; 0.5057 0.9187 0.4394; 0.3284 0.5024 0.7059; 0.4983 0.7515 0.6967; 0.3312 0.6672 0.9439; 0.5000 0.9201 0.9399; 0.6679 0.9989 0.1901; 0.8358 0.2462 0.1907; 0.6703 0.1629 0.4398; 0.8336 0.4156 0.4409; 0.6675 0.9995 0.6905; 0.8334 0.2492 0.6900; 0.6674 0.1668 0.9405; 0.8357 0.4146 0.9389; 0.6695 0.4798 0.1820; 0.8520 0.7601 0.1834; 0.6657 0.6661 0.4608; 0.8339 0.9144 0.4409; 0.6704 0.5000 0.6949; 0.8349 0.7509 0.6955; 0.6667 0.6665 0.9464; 0.8337 0.9188 0.9394"}}, "run_times": ["one phase's search with PET-MAD, and its r²SCAN+rVV10 relaxations in our DFT code, 2 runs (96 atoms): 103 to 298 s each on 8 vCPUs (AMD EPYC, Intel Xeon).", "r²SCAN+rVV10 relaxations and responses to fields and strains, for 1 phase, in our DFT code (96 atoms): 1,406 s on 16 vCPUs (Intel Xeon).", "the phases relaxed again in r²SCAN, in our DFT code, with steps from PET-MAD (96 atoms): 69 s on 8 vCPUs (Intel Xeon).", "r²SCAN relaxations and responses to fields and strains, for 1 phase, in our DFT code (96 atoms): 867 s on 16 vCPUs (Intel Xeon).", "the phases relaxed again in PBEsol, in our DFT code, with steps from PET-MAD (96 atoms): 30 s on 8 vCPUs (AMD EPYC).", "PBEsol relaxations and responses to fields and strains, for 1 phase, in our DFT code (96 atoms): 487 s on 16 vCPUs (Intel Xeon).", "the phases relaxed again in LDA, in our DFT code, with steps from PET-MAD (96 atoms): 37 s on 8 vCPUs (Intel Xeon).", "LDA relaxations and responses to fields and strains, for 1 phase, in our DFT code (96 atoms): 601 s on 16 vCPUs (Intel Xeon).", "HSE06 relaxations and responses to fields and strains, for 1 phase, in our DFT code (96 atoms): 4,595 s on 16 vCPUs (Intel Xeon)."]}